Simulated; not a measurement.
{"formula": "In2S3", "space_group": "Cm", "property": "second-order optical susceptibility", "method": {"name": "r²SCAN perturbation theory to third order, for the electrons at low frequency with the ions held, on the structure from r²SCAN+rVV10", "program": "The DFT code, with our own scripts for the figures over directions", "known_error": "In our tests on CdTe, ZnGeP₂, GaAs and ZnO, whose gaps in r²SCAN are under 1.5 eV, the largest entries were 1.2, 1.2, 1.35 and 3.2 times those measured with infrared light (ZnO's by Zu et al., arXiv:2304.14532), and a smaller entry was far rougher."}, "notes": ["The response has local fields but no excitons, and keeps r²SCAN's own gap, which is about 1.4 eV on its k-mesh, though a mesh can miss the band edges.", "d is half of χ⁽²⁾, in Voigt's notation with x along a, y along b and z normal to both. Symmetry, and Kleinman's at low frequency, gives the entries that aren't listed, and all change sign in the inverted crystal.", "A powder's d is Kurtz and Perry's root mean square over orientations, which ignores phase matching. The largest d is a size, without its sign.", "A direction in square brackets is a lattice vector's.", "The remaining notes are on the crystal's structure and ground state.", "The gap in r²SCAN+rVV10 is typically 20 to 30% too narrow, by our tests."], "caution": "The crystal's structure or ground state is in some doubt; see the notes after the results.", "values": {"powder_d_pm_per_V": 12.9, "largest_d_with_pump_and_harmonic_polarised_alike_pm_per_V": 23.5, "light_polarised_for_that_d": "along [101]", "d_pm_per_V": {"d13": -17.0, "d33": -10.8, "d32": -7.38, "d11": 5.02, "d31": 3.8, "d12": -0.19}, "refractive_indices_for_light_polarised": {"at θ = 1° from z and φ = 180° from x": 2.467, "along a": 2.675, "along b": 2.704}, "miller_ratio_pm_per_V": 0.064}, "measured": ["Measured on In2S3 (γ, P-3m1): refractive index 3.06 (300 K, As-doped)."], "structure": {"cell": {"a": 6.677, "b": 3.782, "c": 9.303, "beta": 104.37}, "sites": [["In", "2a", 0, 0, 0], ["In", "2a", 0.182, 0, 0.5982], ["S", "2a", 0.3723, 0, 0.1347], ["S", "2a", 0.5312, 0, 0.799], ["S", "2a", 0.8062, 0, 0.4641]], "relaxed_in": "r²SCAN+rVV10", "starting_structure": "a calculated one from the Alexandria database"}, "ground_state": {"method": "r²SCAN+rVV10", "program": "dft", "energy_above_hull_meV_per_atom": 27, "magnetic_order": "none"}, "notes_on_the_results": {"notes": ["Miller's ratio is the powder's d over the cube of the mean linear susceptibility. The run bounds its own numerical error at 0.05 pm/V in an entry of d.", "The remaining notes are on the crystal's structure and ground state.", "In a separate calculation of its elastic constants at 0 K, a strain lowered the structure's energy, so it came out mechanically unstable. These values are for it undistorted.", "The crystal lies 27 meV per atom above another structure of this formula, a measured one (COD 4000813) in space group I4_1/amd."]}, "run_times": {"this_property": ["r²SCAN DFPT Raman tensors and χ⁽²⁾ with their ground state (5 atoms, 108 k-points, 605-point k-mesh for the density and further k-points of its own for the field's response): 2.7 min on 16 vCPUs (Intel Xeon)."]}}